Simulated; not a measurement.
{"formula": "SrCuTeF", "space_group": "P4/nmm", "property": "surface energy and band edges", "of": {"face": "(1 0 1)", "termination": "Te, with CuF at 0.67 Å beneath it as cut"}, "method": {"name": "r²SCAN on a slab, with HSE06 for the band edges that are marked so", "program": "dft", "known_error": "In our tests on ten faces, ionisation energies were on average 0.4 eV off in HSE06 and 0.8 in r²SCAN, and up to 1.1 and 1.7 too low (MgO), and seven faces' affinities 0.3 and 0.4 eV off on average, and up to 0.9 and 1.2; the surface energy is untested."}, "notes": ["The band edges are the crystal's own, and leave out the face's states in the gap.", "The cut breaks 9.3 Sr–Te (3.43 Å), 4.7 Cu–Cu (3.00 Å), 4.7 Cu–Te (2.66 Å) and 4.7 Sr–F (2.51 Å) bonds per nm², for the two new faces together.", "The Cu–Cu pairs were taken for bonds by their distances alone. Here those atoms are at most weakly bonded to each other, so those pairs are better read as contacts.", "The slab is bare and stoichiometric. A learned potential (PET-OMat) chose its cut and starting positions, from which r²SCAN relaxed it, with its middle held. A reconstruction may have been missed.", "The remaining notes are on the crystal's structure and ground state.", "r²SCAN puts Cu's and Ag's filled d levels too high, so such a compound's gap is typically 0.6 to 1.1 eV too narrow, and can close.", "With spin–orbit coupling a gap in r²SCAN is usually too narrow, so it needn't be nearer the real one than the gap without."], "values": {"surface_energy_J_per_m2": 0.48, "ionisation_energy_eV": 4.34, "electron_affinity_eV": 2.49, "ionisation_energy_hse06_eV": 4.84, "electron_affinity_hse06_eV": 2.3, "gap_at_face_eV": 1.47, "filled_surface_states_above_valence_top_eV": 0.37, "tensile_surface_stress_averaged_over_directions_N_per_m": 0.4, "outer_atoms_move_out_from_slab_middle_A": {"Te": 0.13}}, "structure": {"origin_choice": 2, "cell": {"a": 4.24, "c": 9.206}, "sites": [["Sr", "2c", 0.25, 0.25, 0.3542], ["Cu", "2a", 0.75, 0.25, 0], ["Te", "2c", 0.25, 0.25, 0.8262], ["F", "2b", 0.75, 0.25, 0.5]], "relaxed_in": "r²SCAN", "starting_structure": "a calculated one from the Materials Project", "slab": {"atoms": 40, "thickness_A": 19.3, "surface_cell": {"a": 4.24, "b": 10.14, "gamma": 90.0}}}, "ground_state": {"method": "r²SCAN", "program": "dft", "energy_above_hull_meV_per_atom": 11, "magnetic_order": "none"}, "notes_on_the_results": {"notes": ["The values leave out spin–orbit coupling, which takes the crystal's gap from 1.84 to 1.69 eV, and can move both band edges.", "Another cut of this face gives 0.5 J/m²."]}, "run_times": {"this_property": ["The learned potential PET-OMat, first guess at the structure, which DFT may not use (8 atoms): 11 s on 4 vCPUs (AMD EPYC).", "The learned potential PET-OMat, screening and relaxations of candidate slabs, 3 runs (at most 128 atoms): from 45 s (1 face) to 3.8 min (12 faces) on 16 vCPUs (AMD EPYC), summing to 5.4 min.", "r²SCAN relaxation in a fixed cell, 8 runs (8 k-points, cell with vacuum): from 21 s (24 atoms, 4 steps) to 46 s (40 atoms, 7 steps) on 16 vCPUs (AMD EPYC), summing to 4.3 min.", "r²SCAN single point, 11 runs: from 10 s (8 atoms, 80 k-points) to 52 s (32 atoms, 10 k-points, cell with vacuum) on 4 vCPUs (AMD EPYC), summing to 4.9 min.", "r²SCAN single point, 4 runs (cell with vacuum): from 16 s (40 atoms, 15 k-points) to 32 s (40 atoms, 10 k-points) on 16 vCPUs (AMD EPYC), summing to 91 s.", "r²SCAN single point with band energies, 4 runs (bands at 21 k-points, cell with vacuum): from 45 s to 63 s (both of those: 40 atoms, 10 k-points) on 16 vCPUs (AMD EPYC), summing to 3.5 min.", "r²SCAN single point with band energies, 2 runs (8 atoms, bands at 1 k-point): 8 s (64 k-points) and 8 s (75 k-points) on 4 vCPUs (AMD EPYC).", "HSE06 single point (8 atoms, 64 k-points): 8 s on 16 vCPUs (AMD EPYC).", "HSE06 single point, 4 runs (cell with vacuum): from 4.8 min (24 atoms, 6 k-points) to 6.5 min (32 atoms, 3 k-points) on 16 vCPUs (AMD EPYC), summing to 22 min.", "Together these used 10 vCPU-hours.", "These runs were for 4 cuts of its faces together."]}}